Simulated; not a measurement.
{"formula": "CeAg2UO2Se2", "space_group": "P4mm", "property": "magnetic ground state among collinear orders", "method": {"name": "r²SCAN", "program": "dft", "known_error": "On compounds of Ce, Yb and the actinides in our tests, it told rightly whether a magnet has a net moment or is an antiferromagnet in 29 of 41, and gave moments to 30 of 43 that have no magnetic order."}, "notes": ["The moments are spins alone, and a site's is that within a sphere whose radius is about 0.4 of its atom's shortest bond.", "The values with spin–orbit coupling rest on a further run, with no atom moved and the spins started along c. All the others leave it out. A small change in Ce's spin doesn't show that the coupling matters little.", "The polarisation is averaged over about 0.1 eV.", "r²SCAN leaves the 4f electron of trivalent Ce at the Fermi level, which can make an insulator a metal. A partly filled 4f shell has several states in r²SCAN, and a calculation can end in one that is up to 0.1 eV per atom above the lowest.", "A partly filled 5f shell has several states in r²SCAN, and a calculation can end in one that is up to 0.1 eV per atom above the lowest, with another gap and another ranking of the magnetic orders.", "The moments on uranium are the spins alone, without the orbital moment, which opposes the spin and is usually as large or larger. The real moments on uranium, and their order, may be quite different, or they may vanish.", "r²SCAN puts the filled 5f levels of uranium too high and the empty ones too low, which can close a gap, and then makes its magnetic order and spin polarisation unreliable.", "r²SCAN can give a metal moments that are too large, or that the real one lacks, and can choose the wrong order.", "The moment on Ce is the spin alone, without the orbital moment, which opposes the spin and is usually larger."], "caution": "Some of these results are doubtful; see the notes after them.", "structure": {"cell": {"a": 4.041, "c": 9.454}, "sites": [["Ag", "2c", 0.5, 0, 0], ["Ce", "1a", 0, 0, 0.3719], ["U", "1b", 0.5, 0.5, 0.6323], ["O", "2c", 0.5, 0, 0.5067], ["Se", "1a", 0, 0, 0.797], ["Se", "1b", 0.5, 0.5, 0.2071]], "relaxed_in": "r²SCAN", "starting_structure": "a calculated one from the Open Quantum Materials Database"}, "values": {"magnetic_order": "ferromagnetic", "kind_of_order_is_decided_in_this_method": false, "net_moment_μB_per_formula_unit": 3.95, "magnetisation_T": 0.3, "site_moments_μB": {"Ce": 0.97, "U": 2.2, "O": -0.03}, "spin_polarisation_at_fermi_level_percent": 85, "with_spin_orbit": {"sizes_of_spin_moments_μB": {"Ce": 0.96, "U": 2.07}, "net_spin_moment_μB_per_formula_unit": 3.82}, "without_it_on_the_same_k_points": {"sizes_of_spin_moments_μB": {"Ce": 0.97, "U": 2.21}, "net_spin_moment_μB_per_formula_unit": 3.96}, "list_of_orders_from_another_structure_or_filling": [{"order": "spins opposed in half of the U–U pairs at 4.04 Å, all of the Ce–Ce pairs at 4.04 Å, half of the Ce–U pairs at 3.77 Å and half at 7.57 Å", "energy_meV_per_magnetic_atom": -16.2}, {"order": "spins opposed in half of the U–U pairs at 4.04 Å, half of the Ce–Ce pairs at 4.04 Å, half of the Ce–U pairs at 3.77 Å and half at 7.57 Å", "energy_meV_per_magnetic_atom": -14.9}, {"order": "parallel spins", "energy_meV_per_magnetic_atom": 0}, {"order": "spins opposed in all of the U–U pairs at 4.04 Å, all of the Ce–Ce pairs at 4.04 Å, half of the Ce–U pairs at 3.77 Å and half at 7.57 Å", "energy_meV_per_magnetic_atom": 28}, {"order": "Ce opposed to U (spins opposed in none of the U–U pairs at 4.04 Å, none of the Ce–Ce pairs at 4.04 Å, all of the Ce–U pairs at 3.77 Å and all at 7.57 Å)", "energy_meV_per_magnetic_atom": 78}]}, "ground_state": {"method": "r²SCAN", "program": "dft", "energy_above_hull_meV_per_atom": 114}, "notes_on_the_results": {"notes": ["By their coarse meshes of k-points, the list's energies can be several meV off.", "The runs in the list of orders had another structure, spin state or filling of the orbitals than the ground state, so their energies don't measure the coupling of its spins.", "The magnetic order is undecided, since an order that lay near or below parallel spins in rougher runs has no final run on this structure. The values are for the lowest that has one.", "This is the lowest state found from 13 collinear starts. The list's distances and energies, per Ce or U atom, are from rougher runs with fewer k-points, on the structure to which parallel spins first relaxed. With the two compared states relaxed and with the full k-points, the best other state (spins opposed in half of the U–U pairs at 4.04 Å, half of Ce–Ce at 4.04 Å, half of Ce–U at 3.77 Å and half at 7.57 Å) lies 10.6 meV per Ce or U atom higher. The list leaves out further states, from +0.3 up.", "Parallel spins gain 35 meV per Ce or U atom on leaving the crystal's symmetry, under which the electrons share a degenerate level's orbitals equally. That comes from filling some of those orbitals rather than others, together with the distortion, and mostly from the filling if the atoms hardly move.", "Spin–orbit coupling, which the search of orders leaves out, splits an f shell's levels by itself, so the real crystal may gain nothing by distorting.", "A distortion to a lower symmetry strains the crystal by up to 0.3% and shifts atoms by up to 0.02 Å, which is averaged out in the structure that is given. Before that averaging, Ce has 4 O (1 at 2.37, 2 at 2.39 and 1 at 2.41 Å).", "Another order, which lay 16.2 meV per Ce or U atom below parallel spins in the rougher runs, has no final run on this state's structure. So their lead may be smaller.", "Spin–orbit coupling takes the ground state's density of states at the Fermi level from 0.24 to 0.13 per eV per atom."]}}